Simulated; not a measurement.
{"formula": "YCuSn", "space_group": "P6_3mc", "property": "electric field gradients and quadrupole couplings", "method": {"name": "r²SCAN", "program": "dft", "known_error": "In our tests on 74 crystals, 83 quadrupole couplings of various elements lay typically 10% from the measured ones, and within 25% four times in five, though small ones can be far off."}, "notes": ["The gradients are for atoms at rest. Vzz is the tensor's principal value of largest size. A coupling is the size of eQVzz/h, for the isotope's tabulated quadrupole moment Q (Stone, IAEA, INDC(NDS)-0833, 2021).", "Spin–orbit coupling is left out, which can move the gradients at and beside Sn. In our tests it moved some heavy elements' by next to nothing, and Bi's in Bi₂Se₃ by over half."], "caution": "Some of these results are doubtful; see the notes after them.", "values": {"sites": {"Y": {"Vzz_1e21_V_per_m2": -1.54, "asymmetry": 0.0}, "Cu": {"Vzz_1e21_V_per_m2": 0.46, "asymmetry": 0.0, "Vzz_axis": "along c (towards a neighbouring Sn)", "isotope": "63Cu", "quadrupole_coupling_size_MHz": 2.47, "highest_NQR_line_MHz": 1.23}, "Sn": {"Vzz_1e21_V_per_m2": 7.59, "asymmetry": 0.0}}}, "structure": {"cell": {"a": 4.512, "c": 7.319}, "sites": [["Y", "2a", 0, 0, 0], ["Cu", "2b", "1/3", "2/3", 0.1771], ["Sn", "2b", "1/3", "2/3", 0.7697]], "relaxed_in": "r²SCAN", "starting_structure": "a calculated one from the Materials Project"}, "ground_state": {"method": "r²SCAN", "program": "dft", "energy_above_hull_meV_per_atom": 8, "magnetic_order": "none"}, "notes_on_the_results": {"notes": ["By Löwdin's projections, Cu's d orbitals hold 9.73 electrons, and dxy + dx²−y² − (dxz + dyz)/2 − dz² is −0.04, with z along the axis of Vzz. These counts move charge from anions to cations, so they compare only between sites with like neighbours, and to about 0.03 electron. A positive imbalance makes Vzz more positive, but uneven p orbitals, which aren't counted, often outweigh it.", "At Y and Sn, a coarser mesh of k-points may change the gradient by up to a quarter, or by 0.04 × 10²¹ V/m² where it is small.", "The remaining notes are on the crystal's structure and ground state.", "The crystal lies 8 meV per atom above another structure of this formula, one from our own calculations in space group F-43m."]}, "run_times": {"this_property": ["r²SCAN single point with electric field gradients, 2 runs (6 atoms): 32 s (1,764 k-points) and 47 s (3,564 k-points) on 4 vCPUs (AMD EPYC).", "r²SCAN single point (6 atoms, 847 k-points): 26 s on 4 vCPUs (AMD EPYC).", "Together these used 7.0 vCPU-minutes."]}}